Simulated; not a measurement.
{"formula": "Ca2AuSn", "space_group": "P4/mmm", "property": "electric field gradients and quadrupole couplings", "method": {"name": "r²SCAN", "program": "dft", "known_error": "These runs use's own PAW data, which differ from the ground state's."}, "notes": ["The gradients are for atoms at rest. Vzz is the tensor's principal value of largest size. A coupling is the size of eQVzz/h, for the isotope's tabulated quadrupole moment Q (Stone, IAEA, INDC(NDS)-0833, 2021).", "Spin–orbit coupling is left out, which can move the gradients at and beside Au and Sn. In our tests it moved some heavy elements' by next to nothing, and Bi's in Bi₂Se₃ by over half."], "caution": "Some of these results are doubtful; see the notes after them.", "values": {"sites": {"Ca": {"Vzz_1e21_V_per_m2": -0.67, "asymmetry": 0.0, "isotope": "43Ca", "quadrupole_coupling_size_MHz": 0.656, "highest_NQR_line_MHz": 0.141}, "Au": {"Vzz_1e21_V_per_m2": 10.6, "asymmetry": 0.0, "Vzz_axis": "along c", "isotope": "197Au", "quadrupole_coupling_size_MHz": 141, "highest_NQR_line_MHz": 70.4}, "Sn": {"Vzz_1e21_V_per_m2": -21.9, "asymmetry": 0.0}}}, "structure": {"cell": {"a": 3.586, "c": 8.003}, "sites": [["Ca", "2g", 0, 0, 0.2268], ["Au", "1c", 0.5, 0.5, 0], ["Sn", "1d", 0.5, 0.5, 0.5]], "relaxed_in": "r²SCAN", "starting_structure": "a calculated one from the Alexandria database"}, "ground_state": {"method": "r²SCAN", "program": "dft", "energy_above_hull_meV_per_atom": 34, "magnetic_order": "none"}, "notes_on_the_results": {"notes": ["By Löwdin's projections in the DFT code, Au's d orbitals hold 9.70 electrons, and dxy + dx²−y² − (dxz + dyz)/2 − dz² is −0.01, with z along the axis of Vzz. These counts move charge from anions to cations, so they compare only between sites with like neighbours, and to about 0.03 electron. A positive imbalance makes Vzz more positive, but uneven p orbitals, which aren't counted, often outweigh it.", "The gradient at Au is less sure than the known error says. Those of linear gold(I) were 11 to 38% too small, and those of square-planar gold(III) up to 1.9 mm/s off, most of all where the measured one is near zero.", "At Ca and Sn, a coarser mesh of k-points may change the gradient by up to a quarter, or by 0.04 × 10²¹ V/m² where it is small.", "The remaining notes are on the crystal's structure and ground state.", "Learned potentials relaxed some other structures of this formula and put them higher, and DFT didn't calculate them, so one may still be lower."]}, "run_times": {"this_property": ["r²SCAN single point with electric field gradients (4 atoms, 9,680 k-points): 63 s on 4 vCPUs (Intel Xeon).", "r²SCAN single point with electric field gradients on a coarser k-mesh as a check (4 atoms, 3,584 k-points): 56 s on 4 vCPUs (Intel Xeon).", "r²SCAN single point (4 atoms, 1,944 k-points): 20 s on 4 vCPUs (AMD EPYC).", "Together these used 9.3 vCPU-minutes."]}}